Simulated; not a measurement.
{"formula": "AgZn(SO4)2", "space_group": "C2/m", "property": "dielectric response", "method": {"name": "PBEsol+U (U = 5 eV on Ag) perturbation theory, at 0 K, in its magnetic order", "program": "dft", "known_error": "In our tests of PBEsol on magnetic insulators, nearly all with a U, the electronic permittivity was typically 17% above the measured one (17 crystals, whose mean errors ran from 5 to 40%), and the static one typically 15% off, mostly too high, and at worst by about 43% (19, many measured at room temperature), but no tested crystal had a moment on a 4d or 5d metal."}, "notes": ["The indices and the reflectance, at normal incidence, hold well below the gap and above the vibrations, and the polarisability is by Clausius and Mossotti's relation. A single permittivity is a mean over directions, and the single index and the reflectance follow from the mean electronic permittivity. The principal indices are listed lowest first, and the birefringence is their spread.", "Tensors have x along a and y in the plane of a and b.", "The listed frequencies are harmonic, at Γ and transverse, with each degenerate set given once. Stability away from Γ wasn't calculated.", "The static permittivity is for a cell that keeps its shape, so it leaves out any part from a piezoelectric strain.", "The remaining notes are on the crystal's structure and ground state.", "r²SCAN can choose the wrong magnetic order, or give one to a crystal that really has none."], "caution": "Some of these results are doubtful; see the notes after them.", "values": {"static_permittivity": 11.8, "electronic_permittivity": 6.21, "ionic_permittivity": 5.62, "refractive_index": 2.49, "principal_refractive_indices": [1.87, 2.676, 2.825], "birefringence": 0.955, "reflectance_below_the_gap": 0.183, "electronic_polarisability_Å3_per_formula_unit": 22.6, "static_permittivity_tensor": [[13.5, 1.4, -0.9], [1.4, 10.6, 2.3], [-0.9, 2.3, 11.4]], "electronic_permittivity_tensor": [[7.92, -0.46, 0.2], [-0.46, 4.64, 1.66], [0.2, 1.66, 6.09]], "born_charges_e": [{"site": "Ag", "mean": 1.97, "tensor": [[2.51, -0.3, 0.39], [-0.17, 1.58, 0], [-0.03, 0.54, 1.81]]}, {"site": "Zn", "mean": 2.89, "tensor": [[2.28, -0.48, -0.19], [0.28, 2.71, 0.94], [0.58, -0.47, 3.68]]}, {"site": "S", "mean": 4.23, "tensor": [[5.19, 1.55, -1.66], [-0.25, 3.74, 0.69], [0.3, 0.95, 3.77]]}, {"site": "O1", "mean": -1.61, "tensor": [[-1.86, 0.24, -0.33], [0.33, -1.06, 0.08], [-0.96, 0.42, -1.92]]}, {"site": "O2", "mean": -1.47, "tensor": [[-2.03, 0.13, 1.66], [0.52, -0.72, -0.46], [0.73, -0.22, -1.67]]}, {"site": "O3", "mean": -1.81, "tensor": [[-1.03, -0.13, 0.25], [0.17, -2.87, -0.64], [0.03, -0.85, -1.52]]}, {"site": "O4", "mean": -1.77, "tensor": [[-2.67, -1.39, -0.03], [-0.82, -1.23, -0.14], [-0.37, -0.32, -1.41]]}], "infrared_active_frequencies_cm-1": [72, 96, 103, 124, 168, 186, 215, 246, 288, 430, 454, 530, 555, 619, 897, 998, 1059, 1141], "permittivity_that_each_adds": [0.2, 0.32, 0.52, 0.97, 0.83, 0.66, 0.1, 0.42, 0.38, 0.03, 0.07, 0.06, 0.1, 0.09, 0.32, 0.17, 0.29, 0.11], "other_optical_frequencies_cm-1": [99, 139, 163, 170, 209, 288, 411, 434, 530, 554, 620, 889, 996, 1075, 1155], "highest_polar_longitudinal_frequency_cm-1": 1189}, "structure": {"cell": {"a": 8.066, "b": 5.295, "c": 6.884, "beta": 92.79}, "sites": [["Ag", "2a", 0, 0, 0], ["Zn", "2c", 0, 0, 0.5], ["S", "4i", 0.3478, 0, 0.2678], ["O", "4i", 0.2392, 0, 0.4307], ["O", "4i", 0.2575, 0, 0.075], ["O", "8j", 0.0443, 0.2711, 0.7226]], "relaxed_in": "r²SCAN", "starting_structure": "a calculated one, made by putting other elements into a structure from the Materials Project or the Crystallography Open Database and relaxing it with the learned potential PET-OMat"}, "ground_state": {"method": "r²SCAN", "program": "dft", "energy_above_hull_meV_per_atom": 7, "magnetic_order": "antiferromagnetic"}, "notes_on_the_results": {"notes": ["In r²SCAN the gap is under 0.3 eV, so the crystal was relaxed again in PBEsol+U, with a U of 5 eV on Ag. These results are for that crystal, and the structure that is given is the one from which it began. The new cell is 1.6% larger, with the space group P-1, and its gap on the k-mesh is 0.43 eV. Any axes, sites and symmetries in these results are that group's.", "The k-mesh may be coarse for the vibrations. It wasn't refined further, since a small error in their forces would change the static permittivity by under 4%.", "The least direct gap is only 0.61 eV in PBEsol+U, whose gaps are usually too narrow, so the electronic permittivity and the figures that grow with it may be too large. In our tests r²SCAN's ε∞ was 7% above measurement in GaAs, but 29% in Cu₂O, whose band edge has d states.", "Of the 5.62 that the ions add to the mean permittivity, 0.97 comes from the vibration at 124 cm⁻¹ (kinetic energy 43% O, 28% Ag and 24% Zn), 0.83 from that at 168 cm⁻¹ (73% Zn and 17% O) and 0.66 from that at 186 cm⁻¹ (54% O, 26% Zn and 14% Ag). The lowest vibration that adds 0.1 or more is at 72 cm⁻¹ (62% Ag, 18% Zn and 15% O), and adds 0.20. The polar vibrations' mean frequency, weighted by what each adds and taken over inverse squares, is 151 cm⁻¹.", "The lowest optical vibration's kinetic energy is 62% Ag, 18% Zn and 15% O, and the highest one's 60% O and 40% S.", "In PBEsol+U the crystal relaxed again into space group P-1. So the given structure's own values may differ.", "With so narrow a gap the electronic permittivity can be far off.", "A separate calculation in HSE06, on the structure that is given, gave a mean electronic permittivity of 3.64. HSE06 was usually the nearer to measurement in our tests on magnets, so this record's electronic permittivity and indices may be too high by more than its known error says. But with so narrow a gap HSE06's can be far off too.", "The remaining notes are on the crystal's structure and ground state.", "Without a U, the gap in r²SCAN of a compound with moments on an open d shell can be several times too narrow."]}, "run_times": {"this_property": ["PBEsol+U single point, 4 runs (24 atoms, spin-polarised): from 12 s (24 k-points, light settings) to 16 s (32 k-points) on 4 vCPUs (AMD EPYC), summing to 56 s.", "PBEsol+U single point, 2 runs (24 atoms, spin-polarised): 19 s (144 k-points) and 24 s (192 k-points) on 16 vCPUs (AMD EPYC).", "PBEsol+U search for the lowest filling of the orbitals, 2 runs (24 atoms, spin-polarised, light settings): 7 s (8 k-points) and 11 s (12 k-points) on 4 vCPUs (AMD EPYC).", "PBEsol+U relaxation (24 atoms, 144 k-points, spin-polarised, 11 steps): 53 s on 16 vCPUs (AMD EPYC).", "PBEsol+U single point with band energies, 3 runs (24 atoms, 144 k-points, spin-polarised): from 22 s (bands at 30 k-points) to 41 s (bands at 247 k-points) on 16 vCPUs (AMD EPYC), summing to 99 s.", "PBEsol+U DFPT Γ-point phonons, permittivity and Born charges with their ground state (24 atoms, 144 k-points, further k-points of its own for the field's response, spin-polarised): 5.2 min on 16 vCPUs (AMD EPYC).", "Together these used 2.3 vCPU-hours."]}}